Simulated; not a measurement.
{"material": "P4₂/mnm MgF₂(100) on Fm-3m HfN(100)", "what": "A dielectric film's permittivity, and the inverse capacitance of its ideal interface, calculated in r²SCAN+rVV10", "check_against_measurements": "The interface capacitance from this method failed its check against measurements, so it is only an ideal, abrupt interface's and shouldn't be taken for a real device's. On six measured capacitors it did worse than guessing, being about 60 m²/F too low for two of amorphous Al₂O₃, for which sapphire stood in, and from 7 too low to 9 too high for the others. The permittivities were far better than guessing, but also missed the bars that were set beforehand: the static one through a few crystals with soft modes, and the electronic one narrowly.", "cell": {"method": "Both lattices are from r²SCAN+rVV10 in VASP, and the electrode is strained to fit the film. This is the pair's smallest fit, whose faces needn't be those that would grow. The learned potential PET-MAD, with D3's dispersion, relaxed 32 placings and chose the endings and how the two lie. r²SCAN+rVV10 in our DFT code then relaxed the stack to 0.01 eV/Å, within any symmetry that it nearly had, and with the electrode's last 3 Å held where that potential left it. The DFT runs have no spin. It wasn't searched for unstable modes, and nothing tests whether the two would react.", "film": {"bulk_lattice_lengths_A": [4.586, 4.586, 3.027], "atoms": 90, "thickness_between_outer_atoms_A": 23.0, "plane_at_the_interface_before_relaxing": "3 F"}, "electrode": {"bulk_lattice_lengths_A": [4.514, 4.514, 4.514], "atoms": 40, "thickness_between_outer_atoms_A": 9.1, "plane_at_the_interface_before_relaxing": "4 Hf and 4 N", "strain_in_the_plane": "+1.6% and +0.6%"}, "shortest_distance_across": "2.13 Å, from the electrode's Hf to the film's F"}, "definitions": "The permittivity is along the film's normal. For a film of thickness t, 1/C per area is t/(ε ε₀) plus this one interface's inverse capacitance, and a capacitor's other interface adds its own. t counts from where the film would begin if all its atoms had the density of its middle, and each Å by which that plane is moved into the film adds 11.29/ε m²/F. A negative value only means that the film acts thinner than t. The added oxide thickness is the same quantity in Å of SiO₂. The electrode's imperfect screening is included. A small part of that, the Fermi level's rise within its bands, was worked out from its levels outside the program. Here t counts from 2.04 Å above the electrode's highest atom. Our DFT code's own output counts t from the input's dielectric_boundary, midway between the two sides, and lacks that small part, so it prints another value.", "with_relaxed_ions": {"method": "r²SCAN+rVV10, on 6×3 k-points with 0.15 eV of Gaussian smearing. A charged sheet over the film draws in 3×10¹² electrons per cm², and the values come from a straight line through the potential's change in the film. The ions relax in its field, at 0 K, with the film free along its normal and in shear but clamped in its plane. Constant forces cancel those that the first relaxation left.", "program": "Our DFT code (PAW, 500 eV)", "known_error": "The permittivity was a median of 4% from measurements at room temperature, on 39 crystals, but four of the five measured above 30 came out 18 to 110% too high. The inverse capacitance failed its check, and in trials on about 40 stacks a thicker film, a tighter relaxation or an electrode's finer k-mesh moved it by up to 0.8 m²/F, but for one that then fell into another structure.", "errors_from_the_lines_bend_and_any_leak_alone": {"permittivity": 0.03, "inverse_capacitance_m2_per_F": 0.2}, "static_permittivity": 5.33, "inverse_interface_capacitance_m2_per_F": 0.6, "added_oxide_thickness_A": 0.2}, "with_frozen_ions": {"method": "r²SCAN+rVV10, on 6×3 k-points with 0.15 eV of Gaussian smearing. A charged sheet over the film draws in 3×10¹² electrons per cm², and the values come from a straight line through the potential's change in the film. The ions are frozen.", "program": "Our DFT code (PAW, 500 eV)", "known_error": "The permittivity was 5% too high on average, against 36 measured crystals. This inverse capacitance wasn't compared with measurements. A k-mesh twice as fine moved it by up to 0.3 m²/F on ten electrodes. VASP repeated it within 0.5 on five of the six stacks that had a value in both codes.", "errors_from_the_lines_bend_and_any_leak_alone": {"permittivity": 0.004, "inverse_capacitance_m2_per_F": 0.1}, "electronic_permittivity": 1.96, "inverse_interface_capacitance_m2_per_F": -0.1, "added_oxide_thickness_A": 0.0}, "bulk_crystal": {"method": "The dielectric response of the film's bulk crystal in r²SCAN+rVV10, along the film's normal, at 0 K and in a fixed cell", "program": "our DFT code", "known_error": "Against measurements, the electronic value was 5% too high on average (41 crystals). The static one was a median of 5% off (43), but up to 60% too high where a mode is soft, and over three times too high in rutile.", "pressure_at_this_lattice_GPa": 1.2, "static_permittivity": 5.29, "electronic_permittivity": 1.96}, "structure": {"about": "As relaxed above. The first 90 atoms are the film's.", "cell_in_the_plane_A": [[0.0, 4.586], [-9.08, 0.0]], "symbols": "F Mg F F Mg F F Mg F F Mg F F Mg F F Mg F F Mg F F Mg F F Mg F F Mg F F Mg F F Mg F F Mg F F Mg F F Mg F F Mg F F Mg F F Mg F F Mg F F Mg F F Mg F F Mg F F Mg F F Mg F F Mg F F Mg F F Mg F F Mg F F Mg F F Mg F Hf N Hf N Hf N Hf N Hf N Hf N Hf N Hf N Hf N Hf N Hf N Hf N Hf N Hf N Hf N Hf N Hf N Hf N Hf N Hf N", "positions_A": "-6.05 2.20 40.12; -4.54 2.83 39.16; -6.05 3.91 38.33; -4.54 1.56 37.69; -6.05 0.60 36.84; -4.54 4.24 35.96; -6.05 1.95 35.40; -4.54 2.89 34.52; -6.05 3.81 33.63; -4.54 1.52 33.10; -6.05 0.60 32.21; -4.54 4.26 31.31; -6.05 1.97 30.80; -4.54 2.89 29.90; -6.05 3.80 28.99; -4.54 1.51 28.49; -6.05 0.59 27.59; -4.54 4.27 26.68; -6.05 1.98 26.18; -4.54 2.89 25.28; -6.06 3.79 24.37; -4.54 1.51 23.88; -6.06 0.59 22.97; -4.54 4.28 22.09; -6.09 2.00 21.61; -4.54 2.85 20.74; -6.00 3.77 19.76; -4.54 1.39 19.44; -6.02 0.56 18.36; -4.54 0.95 17.14; -3.03 2.20 40.12; -1.51 2.83 39.16; -3.03 3.91 38.33; -1.51 1.56 37.69; -3.03 0.60 36.84; -1.51 4.24 35.96; -3.03 1.95 35.40; -1.51 2.89 34.52; -3.03 3.81 33.63; -1.51 1.52 33.10; -3.03 0.60 32.21; -1.51 4.26 31.31; -3.03 1.97 30.80; -1.51 2.89 29.90; -3.03 3.80 28.99; -1.51 1.51 28.49; -3.02 0.59 27.59; -1.51 4.27 26.68; -3.02 1.98 26.18; -1.51 2.89 25.27; -3.02 3.79 24.37; -1.50 1.50 23.88; -3.01 0.59 22.97; -1.50 4.28 22.02; -2.99 2.00 21.61; -1.51 2.90 20.61; -3.08 3.77 19.76; -1.58 1.46 19.23; -3.05 0.56 18.36; -2.50 3.69 17.22; 0.00 2.20 40.12; -7.57 2.83 39.16; 0.00 3.91 38.33; -7.57 1.56 37.69; 0.00 0.60 36.84; -7.57 4.24 35.96; -9.08 1.95 35.40; -7.57 2.89 34.52; 0.00 3.81 33.63; -7.57 1.52 33.10; 0.00 0.60 32.21; -7.57 4.26 31.31; 0.00 1.97 30.80; -7.57 2.89 29.90; 0.00 3.80 28.99; -7.56 1.51 28.49; 0.00 0.60 27.59; -7.57 4.27 26.68; 0.00 1.98 26.19; -7.57 2.89 25.27; 0.00 3.80 24.35; -7.58 1.50 23.88; 0.00 0.60 22.94; -7.57 4.28 22.02; 0.00 1.99 21.51; -7.57 2.90 20.61; -9.08 3.78 19.62; -7.50 1.46 19.23; -9.08 5.32 18.22; -6.58 3.69 17.22; -9.08 1.19 6.19; -9.08 3.48 6.00; -9.08 3.48 8.34; -9.08 1.19 8.32; -9.08 1.19 10.57; -9.08 3.48 10.58; -9.08 3.48 12.82; -9.08 1.19 12.86; -9.08 1.20 15.14; -9.08 3.47 15.07; -4.54 1.19 6.19; -4.54 3.48 6.00; -4.54 3.48 8.34; -4.54 1.19 8.32; -4.54 1.19 10.58; -4.54 3.48 10.57; -4.54 3.48 12.80; -4.54 1.19 12.81; -4.54 1.19 14.98; -4.54 3.47 15.02; -2.27 3.48 6.19; -2.27 1.19 6.00; -2.27 1.19 8.34; -2.27 3.48 8.32; -2.27 3.48 10.57; -2.27 1.19 10.58; -2.24 1.19 12.82; -2.27 3.48 12.87; -2.27 3.49 15.12; -2.28 1.20 15.08; -6.81 3.48 6.19; -6.81 1.19 6.00; -6.81 1.19 8.34; -6.81 3.48 8.32; -6.81 3.48 10.57; -6.81 1.19 10.58; -6.84 1.19 12.82; -6.81 3.48 12.87; -6.80 3.49 15.12; -6.80 1.20 15.08"}, "notes_on_the_results": {"warnings": ["At the interface, 2 F of the film's atoms lost at least half of their bonds within it."]}, "run_times": ["structure search with the learned potential PET-MAD and D3 (130 atoms): 209 s on 16 vCPUs (AMD EPYC).", "r²SCAN+rVV10 relaxation of the stack in our DFT code (130 atoms): 683 s on 16 vCPUs (AMD EPYC).", "r²SCAN+rVV10 gating of the stack with frozen ions in our DFT code (130 atoms): 575 s on 16 vCPUs (AMD EPYC).", "r²SCAN+rVV10 gating of the stack with relaxed ions in our DFT code (130 atoms): 1,135 s on 32 vCPUs (AMD EPYC).", "r²SCAN+rVV10 dielectric response of the bulk crystal in our DFT code (6 atoms): 23 s on 16 vCPUs (AMD EPYC)."]}